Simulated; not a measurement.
{"formula": "Sr2Nb2O7", "space_group": "Cmc2_1", "property": "surface energy and band edges", "of": {"face": "(0 1 0)", "termination": "O, with Sr at 0.18 Å, O at 0.39 Å and Nb at 1.42 Å beneath it as cut"}, "method": {"name": "r²SCAN on a slab, with HSE06 for the band edges that are marked so", "program": "dft", "known_error": "In our tests on ten faces, ionisation energies were on average 0.4 eV off in HSE06 and 0.8 in r²SCAN, and up to 1.1 and 1.7 too low (MgO), and seven faces' affinities 0.3 and 0.4 eV off on average, and up to 0.9 and 1.2; the surface energy is untested."}, "notes": ["The cut breaks 17.6 Sr–O (2.52 to 2.81 Å) bonds per nm², for the two new faces together.", "The slab is bare and stoichiometric. A learned potential (PET-OMat) chose its cut and starting positions, from which r²SCAN relaxed it, with its middle held. A reconstruction may have been missed.", "The remaining notes are on the crystal's structure and ground state.", "In a wide-gap oxide of Ti, V, Nb, Ta, Mo or W, the gap in r²SCAN is typically 0 to 15% below the measured edge of absorption, by our tests."], "values": {"surface_energy_J_per_m2": 0.46, "ionisation_energy_eV": 6.86, "electron_affinity_eV": 3.64, "ionisation_energy_hse06_eV": 7.63, "electron_affinity_hse06_eV": 3.43, "gap_at_face_eV": 3.21, "tensile_surface_stress_averaged_over_directions_N_per_m": 0.1, "outer_atoms_move_out_from_slab_middle_A": {"O": -0.07}}, "structure": {"cell": {"a": 3.961, "b": 26.88, "c": 5.736}, "sites": [["Sr", "4a", 0, 0.0515, 0], ["Sr", "4a", 0, 0.2078, 0.4339], ["Nb", "4a", 0, 0.3383, 0.4677], ["Nb", "4a", 0, 0.4419, 0.9989], ["O", "4a", 0, 0.0486, 0.5265], ["O", "4a", 0, 0.1508, 0.0029], ["O", "4a", 0, 0.2855, 0.6798], ["O", "4a", 0, 0.3001, 0.2056], ["O", "4a", 0, 0.3895, 0.7947], ["O", "4a", 0, 0.4073, 0.3027], ["O", "4a", 0, 0.4924, 0.752]], "relaxed_in": "r²SCAN", "starting_structure": "a measured one from the Crystallography Open Database", "slab": {"atoms": 44, "thickness_A": 26.9, "surface_cell": {"a": 3.96, "b": 5.74, "gamma": 90.0}}}, "ground_state": {"method": "r²SCAN", "program": "dft", "energy_above_hull_meV_per_atom": 0, "magnetic_order": "none"}, "run_times": {"this_property": ["The learned potential PET-OMat, first guess at the structure, which DFT may not use (22 atoms): 9 s on 4 vCPUs (Intel Xeon).", "The learned potential PET-OMat, screening and relaxations of candidate slabs, 4 runs: from 8 s (at most 128 atoms) to 10 min (at most 128 atoms, 13 faces) on 16 vCPUs, summing to 15 min.", "r²SCAN relaxation in a fixed cell, 6 runs (cell with vacuum): from 43 s (22 atoms, 15 k-points, 7 steps) to 92 min (198 atoms, 3 k-points, 14 steps) on 16 vCPUs (AMD EPYC), summing to 2.6 h.", "r²SCAN single point, 4 runs (22 atoms): from 19 s (12 k-points, cell with vacuum) to 32 s (64 k-points) on 4 vCPUs (AMD EPYC), summing to 1.7 min.", "r²SCAN single point, 7 runs: from 9 s (22 atoms, 52 k-points) to 11 min (198 atoms, 4 k-points, cell with vacuum) on 16 vCPUs (AMD EPYC), summing to 25 min.", "r²SCAN single point with band energies, 3 runs (cell with vacuum): from 2.6 min (44 atoms, 24 k-points, bands at 33 k-points) to 44 min (198 atoms, 4 k-points, bands at 13 k-points) on 16 vCPUs, summing to 71 min.", "r²SCAN single point with band energies (22 atoms, 36 k-points, bands at 1 k-point): 21 s on 4 vCPUs (AMD EPYC).", "HSE06 single point with band energies (22 atoms, 36 k-points, bands at 1 k-point): 80 s on 16 vCPUs (AMD EPYC).", "HSE06 single point (22 atoms, 12 k-points, cell with vacuum): 80 s on 16 vCPUs (AMD EPYC).", "HSE06 single point (88 atoms, 3 k-points, cell with vacuum): 44 min on 32 vCPUs (AMD EPYC).", "Together these used 96 vCPU-hours.", "These runs were for 3 cuts of its faces together."]}}